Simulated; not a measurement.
{"material": "amorphous Si₅₆B₃₈Ca₆ oxide", "nominal_atomic_percent": {"B": 13.82, "Ca": 2.18, "O": 63.64, "Si": 20.36}, "how_its_cells_were_made": "The learned potential PET-MAD-S 1.6 cooled 6 melts of about 101 atoms (starting temperature 3800 to 4500 K) at 100 to 120 K/ps, with its pressure corrected to DFT's, to 45% of their starting temperature, and then to 300 K in a few ps. VASP, in r²SCAN+rVV10 without spin, then relaxed each glass's atoms and volume at 0 K. Springs kept the hot anions from pairing. So fast a quench leaves more disorder than a real glass has, and the composition may really crystallise or unmix.", "cell": "Number 3 of 6. One cell's values scatter about the glass's.", "atoms_in_the_cell": {"B": 14, "Ca": 2, "O": 63, "Si": 20}, "structure": {"method": "A learned potential's quench, last relaxed in r²SCAN+rVV10 by our DFT code.", "cubic_cell_side_angstrom": 11.272, "positions_angstrom": {"B": [[0.42, 8.79, 3.3], [5.88, 7.94, 6.15], [4.7, 6.44, 0.92], [2.63, 8.45, 6.89], [10.05, 10.96, 0.54], [1.27, 4.43, 4.55], [0.54, 5.06, 2.2], [2.75, 1.89, 1.64], [8.51, 5.5, 4.41], [3.82, 7.47, 5.04], [1.98, 7.73, 3.6], [0.81, 1.45, 11.2], [9.01, 6.39, 11.06], [7.27, 2.77, 2.9]], "Ca": [[10.33, 8.19, 5.72], [1.6, 10.2, 1.15]], "O": [[6.27, 6.77, 6.74], [2.7, 2.71, 8.52], [8.51, 6.57, 5.32], [4.55, 1.49, 9.92], [1.52, 8.24, 2.41], [9.65, 6.03, 9.8], [10.16, 3.72, 6.61], [3.5, 0.32, 7.81], [8.23, 4.25, 4.91], [2.48, 1.21, 2.8], [0.78, 5.22, 3.56], [6.73, 9.65, 0.07], [7.8, 2.45, 6.81], [1.35, 6.85, 10.18], [7.4, 1.77, 3.82], [10.02, 7.09, 0.66], [8.72, 7.55, 7.71], [5.18, 2.34, 7.53], [2.32, 4.42, 10.49], [3.58, 6.61, 0.16], [0.66, 4.24, 8.45], [10.8, 6.25, 7.34], [3.64, 2.9, 1.55], [5.64, 7.42, 0.98], [7.13, 10.87, 2.38], [1.44, 5.58, 1.34], [2.05, 8.29, 8.08], [2.74, 9.66, 6.24], [3.22, 7.23, 3.84], [10.37, 8.28, 3.1], [0.29, 1.28, 4.35], [7.87, 7.29, 10.74], [2.64, 0.94, 5.41], [3.15, 7.36, 6.24], [7.46, 10.72, 4.99], [10.51, 10.31, 5.6], [2.07, 1.39, 0.53], [8.81, 5.69, 3.12], [6.36, 0.97, 0.39], [6.0, 3.22, 2.67], [5.71, 3.44, 0.02], [11.18, 0.51, 0.37], [1.58, 9.52, 10.42], [4.91, 11.03, 5.63], [5.11, 7.89, 5.03], [6.36, 9.08, 6.68], [4.84, 5.29, 1.66], [8.53, 5.21, 0.49], [10.9, 8.32, 8.93], [1.12, 4.82, 5.85], [0.53, 10.22, 3.29], [10.34, 9.69, 0.94], [7.04, 2.11, 9.34], [1.96, 3.28, 4.26], [9.46, 0.13, 3.4], [6.76, 0.22, 7.47], [1.01, 8.09, 4.52], [8.02, 4.98, 7.42], [0.61, 2.33, 10.2], [8.36, 3.23, 2.22], [8.06, 8.37, 1.83], [8.8, 0.13, 0.34], [10.7, 4.37, 1.81]], "Si": [[8.56, 3.8, 6.45], [9.09, 4.63, 1.86], [2.14, 5.89, 11.18], [1.2, 8.33, 9.48], [9.67, 8.31, 1.62], [5.05, 3.72, 1.47], [7.28, 10.99, 0.78], [7.04, 8.11, 0.56], [6.71, 1.8, 7.78], [7.84, 6.48, 6.87], [1.59, 3.42, 9.45], [7.88, 0.24, 3.66], [6.37, 10.62, 6.17], [3.96, 1.73, 8.43], [3.42, 11.11, 6.27], [0.07, 4.74, 7.07], [5.95, 2.03, 10.54], [1.84, 1.68, 4.24], [10.8, 11.1, 4.28], [10.02, 7.01, 8.62]]}}, "density": {"method": "The volume that VASP's r²SCAN+rVV10 gave after the learned potential's quench.", "known_error": "It was 4% from the measured density (root mean square) in 45 oxide glasses and dense films.", "g_per_cm3": 2.09}, "thermal_conductivity": {"method": "Calculated by the harmonic theory of Allen and Feldman, in r²SCAN+rVV10 without spin, by our plane-wave PAW DFT code. That relaxed the cell's atoms again at its volume, to 0.003 eV/Å, and found its force constants by perturbation theory, at 500 eV and Γ. They were interpolated to 4×4×4 wavevectors, with the long-ranged forces of the Born charges. A mode's diffusivity sums its couplings to the others by the heat flux, and we gave that sum's delta function a Gaussian's standard deviation of 1.7 meV, which is four spacings of the lower half of the modes. The modes have Bose–Einstein statistics, and the structure is frozen at every temperature. Anharmonicity, the long free paths of sound waves, any electrons' heat and a film's interfaces are left out.", "known_error": "It usually reads low, and it failed its check on films. For about 55 bulk oxide glasses at room temperature, it gave a median 0.8 of the measured value, and 0.65 to 1.1 for eight in ten. About a quarter of those were measured as diffusivities, which we multiplied by our own heat capacities. For 19 oxide and nitride films the median was 0.8 too, but that range was 0.5 to 1.6, and it predicted the changes between one laboratory's films no better than assuming none. In–Zn and In–Ga–Zn oxides read 0.45 to 0.75, and no oxide of Hf or Zr could be checked. Other temperatures are nearly unchecked, and the cold values can be much lower still, as Si₃N₄'s was at 100 K.", "at_300_k_w_per_m_k": 0.754, "along_x_y_and_z_at_300_k_w_per_m_k": [0.782, 0.695, 0.785], "by_temperature_w_per_m_k": {"100 K": 0.393, "150 K": 0.529, "200 K": 0.627, "250 K": 0.699, "300 K": 0.754, "400 K": 0.833, "500 K": 0.885, "600 K": 0.92}}, "dielectric_response": {"method": "Perturbation theory in r²SCAN+rVV10 by our DFT code, on a shifted 2×2×2 mesh, with the ions' part from the harmonic modes at Γ. One soft mode can dominate that part in a cell.", "known_error": "These weren't themselves checked against measurements. In 356 oxide cells both constants were a median 2% above those of a method in VASP, whose static constant erred by about 25% against measured oxides. That one was 1.6 to 1.8 times too high for five of nine films with much La or Zr, and only 0.4 to 0.6 of the four highest measured constants, those of Nb₂O₅, SrTa₂O₆, LaLuO₃ and a bismuth borate.", "electronic_dielectric_constant": 2.14, "static_dielectric_constant": 3.98, "mean_born_charges_e": {"B": 2.25, "Ca": 2.28, "O": -1.59, "Si": 3.2}}, "run_times": ["r²SCAN+rVV10 relaxation, perturbation theory with a field and Allen–Feldman sums in our DFT code (99 atoms): 435 s on 16 vCPUs (AMD EPYC)."]}